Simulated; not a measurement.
{"formula": "GeS2", "space_group": "I-42d", "property": "phonon-limited carrier mobility", "of": {"carriers": "holes"}, "method": {"name": "Iterated Boltzmann equation with all phonons and electron–phonon matrix elements in PBEsol at the structure given, dipoles and quadrupoles included, on bands that our own script fitted to HSE06's, with spin–orbit coupling in the bands but not in the permittivities", "program": "ABINIT 10.8.3, and our DFT code for HSE06's bands", "known_error": "It leaves out defects, dopants and two-phonon scattering, and in our tests on ten mobilities it gave 0.7 to 3.2 times the measured value, and typically 1.7 times."}, "notes": ["The conductivity mass is the harmonic mean over three axes.", "Values without an axis are means over directions.", "The acoustic phonons' share is that of the resistivity's mean over directions, on the coarser mesh of wavevectors.", "The remaining notes are on the crystal's structure and ground state.", "The measured crystal that matches it was made under high pressure, and may be only metastable at normal pressure.", "A real form can lie above another if it is made at high pressure or temperature. DFT can also misrank two forms, as r²SCAN puts rutile above anatase, and hcp Co above bcc.", "The gap in r²SCAN is typically 20 to 30% too narrow, by our tests."], "caution": "Some of these results are doubtful; see the notes after them.", "structure": {"cell": {"a": 5.676, "c": 9.021}, "sites": [["Ge", "4a", 0, 0, 0], ["S", "8d", 0.2282, 0.25, 0.125]], "relaxed_in": "r²SCAN", "starting_structure": "a measured one from the Crystallography Open Database"}, "values": {"drift_mobility_300K_cm2_per_V_s": 31, "drift_mobility_by_axis_300K_cm2_per_V_s": {"a": 26, "c": 42}, "weighted_mobility_300K_cm2_per_V_s": 29, "diffusion_coefficient_300K_cm2_per_s": 0.8, "momentum_relaxation_time_300K_fs": 18, "acoustic_branches_share_of_resistance_to_nearest_5_percent": 5, "conductivity_mass_300K_in_electron_masses": 1.0, "conductivity_mass_by_axis_300K_in_electron_masses": {"a": 1.3, "c": 0.69}, "density_of_states_mass_of_all_valleys_300K_in_electron_masses": 0.94, "effective_density_of_states_300K_1e19_per_cm3": 2.3, "modelled_seebeck_coefficient_at_1e18_per_cm3_300K_microvolt_per_K": 450, "modelled_highest_power_factor_300K_microwatt_per_cm_K2": 3.7, "electronic_permittivity": 5.1, "static_permittivity": 8.2, "highest_phonon_energy_meV": 52}, "ground_state": {"method": "r²SCAN", "program": "our DFT code", "energy_above_hull_meV_per_atom": 7, "magnetic_order": "none"}, "notes_on_the_results": {"notes": ["The power factor isn't converged with the carriers' mesh of wavevectors.", "Of the holes, 89% lie in one valley at Γ and 11% in four valleys near k = (0.63, 0, 0) in the cell's reciprocal vectors (101 meV further from the gap). HSE06 can misplace one valley against another by 0.1 eV, which could change the mobility severalfold. The valleys' places and number are PBEsol's.", "The permittivities are PBEsol's, with its gap widened by 1.18 eV, as much as HSE06 widens it between PBEsol's edges. 1/ε∞ − 1/ε₀, together with the polar phonons' energy, sets how strongly those of long wavelength scatter. At shorter wavelengths the scattering keeps more of PBEsol's own screening.", "The Seebeck coefficient and the power factor are from a model with these carriers alone, in which the conductivity is a power of the energy, fitted to the Boltzmann equation's solution. The power factor is the highest within the doping that the model covers, at about 3 × 10¹⁹ per cm³. The model leaves out scattering by dopants, screening by their carriers, and phonon drag. In our tests on 19 samples of seven crystals, within the doping that it covers, it gave 0.3 to 1.4 times the measured Seebeck coefficients, and typically 0.8 times. It gave 1.2 to 6 times four measured power factors. Whether a crystal with so wide a gap can be doped that far isn't calculated. With a third as many wavevectors the power factor is 42% higher, so it isn't converged and is probably too high.", "With PBEsol's own bands (conductivity mass 1.7 mₑ) and electronic permittivity (5.9), the mobility would be about 0.46 times as high. On PBEsol's own bands the main kind of valley holds only 41% of the holes, so the result rests on HSE06's offsets between the valleys. With a third as many wavevectors for the carriers, the mobility is 6% higher. That is for the mean. The coarser mesh gives 27 in the basal plane and 45 along c.", "The power factor's model takes all the valleys as one band. Where some lie a little further from the gap, as here, that can leave it too low, by as much as half.", "The remaining notes are on the crystal's structure and ground state.", "Its volume ends 6% larger than in the measured structure from which it began, which is beyond the usual error.", "The crystal lies 7 meV per atom above another structure of this formula, a measured one (COD 2106673) in space group P2_1/c, whose strongest bonds, judged by their lengths, form layers."]}, "run_times": {"this_property": ["ABINIT, PBEsol search for band valleys with its ground state (6 atoms, bands with spin–orbit coupling): 9.8 min on 32 vCPUs (AMD EPYC).", "ABINIT, PBEsol DFPT electron–phonon coupling with its ground state and iterative Boltzmann mobilities (6 atoms, 3×3×3 q-mesh, k-meshes up to 20×20×20 near the band edge, bands with spin–orbit coupling): 76 min on 60 vCPUs (AMD EPYC)."]}}